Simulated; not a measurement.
{"formula": "Au2ZnAl", "space_group": "P4mm", "property": "electron–phonon coupling and superconductivity", "method": {"name": "An attempt at harmonic phonons and their coupling to the electrons by linear response in PBEsol, with spin–orbit coupling", "program": "dft", "known_error": "In our tests on 11 heavy superconductors it gave 0.4 to 3.4 times the measured transition temperatures, and typically 0.8 times."}, "notes": ["The second relaxation has no spin–orbit coupling.", "It's in PBEsol since we don't run r²SCAN's linear response with spin–orbit coupling."], "structure": {"cell": {"a": 3.504, "c": 5.341}, "sites": [["Au", "1a", 0, 0, 0], ["Au", "1b", 0.5, 0.5, 0.3267], ["Zn", "1a", 0, 0, 0.5117], ["Al", "1b", 0.5, 0.5, 0.8123]], "relaxed_in": "r²SCAN", "starting_structure": "a calculated one from the Alexandria database"}, "values": {"electron_phonon_coupling_lambda": null, "superconducting_temperature_K": null}, "ground_state": {"method": "r²SCAN", "program": "dft", "energy_above_hull_meV_per_atom": 11, "magnetic_order": "none"}, "notes_on_the_results": {"notes": ["No value is given. In PBEsol it has an imaginary harmonic phonon, of 2.9i meV at q = (0.5, 0.5, 0) in the reciprocal axes of the cell that is given. The crystal may distort, or be held by its atoms' own motion, or the functional may be wrong. A mode this small can also come from too few k-points. Over the two modes of that frequency, Au has 41% of the atoms' mean square displacement, Al 33% and Zn 26%. That displacement is 100% in the plane of a and b. Of the mean square motion between Au and its nearest neighbours (Zn and Al), 1% is along the bonds and the rest across them. For the linear response, the crystal was first relaxed again in PBEsol, where its volume is 2.2% smaller."]}, "run_times": {"this_property": ["PBEsol single point (4 atoms, 150 k-points): 5 s on 4 vCPUs (Intel Xeon).", "PBEsol relaxation, 2 runs (4 atoms, 6 steps): 14 s (576 k-points) and 39 s (3,200 k-points) on 4 vCPUs (Intel Xeon).", "PBEsol+SOC DFPT electron–phonon coupling with its ground state, Boltzmann resistivity and Eliashberg equations, stopped early after an imaginary phonon (4 atoms, 256 k-points, 32-point q-mesh): 3.3 min on 60 vCPUs (Intel Xeon).", "Together these used 3.4 vCPU-hours."]}}